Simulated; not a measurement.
{"formula": "Y3ScO", "space_group": "Pm-3m", "property": "magnetic moments under pressure", "method": {"name": "r²SCAN, from cells of slightly less and more volume with the shape and atoms relaxed, at 0 K", "program": "dft", "known_error": "In our tests of r²SCAN on three strongly magnetic metals, the net moment's fall with pressure was within 12% of the measured one in two of them, but three times too small in YFe₂, and in 29 crystals whose d ln m/d ln V was 1 or more, another meta-GGA found no magnetic order in half, and typically differed by a factor of two in the rest."}, "notes": ["The remaining notes are on the crystal's structure and ground state.", "r²SCAN can give a metal moments that are too large, or that the real one lacks, and can choose the wrong order."], "caution": "The crystal's structure or ground state is in some doubt; see the notes after the results.", "values": {"log_moment_slope_with_log_volume": 1.35, "hydrostatic_bulk_modulus_GPa": 65.4}, "structure": {"cell": {"a": 4.896}, "sites": [["Y", "3c", 0, 0.5, 0.5], ["Sc", "1a", 0, 0, 0], ["O", "1b", 0.5, 0.5, 0.5]], "relaxed_in": "r²SCAN", "starting_structure": "a calculated one from the Alexandria database"}, "ground_state": {"method": "r²SCAN", "program": "dft", "energy_above_hull_meV_per_atom": 97, "magnetic_order": "antiferromagnetic"}, "notes_on_the_results": {"notes": ["With 2% less and more volume (steps of 0.02 in ln V), and the shape and atoms relaxed, in the same magnetic order, the pressure changes by +1.36 and −1.26 GPa, which is a bulk modulus of 65.4 GPa.", "The integral of the spin density's size, which is 0.51 μB per atom, changes by −2.83% when squeezed and by +2.58% when stretched, so d ln m/d ln V is 1.35.", "The remaining notes are on the crystal's structure and ground state.", "In its magnetic order, a distortion strains the crystal by up to 1.4%, which is averaged out in the structure that is given."]}, "run_times": {"this_property": ["r²SCAN relaxation in a fixed cell, 5 runs (10 atoms, 384 k-points, spin-polarised, 1 step): 16 to 23 s each on 16 vCPUs (AMD EPYC), summing to 97 s."]}}